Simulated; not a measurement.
{"formula": "Pd2InO4", "space_group": "I4_1/a", "property": "electric field gradients and quadrupole couplings", "method": {"name": "r²SCAN", "program": "dft", "known_error": "In our tests on 74 crystals, 83 quadrupole couplings of various elements lay typically 10% from the measured ones, and within 25% four times in five, though small ones can be far off."}, "notes": ["The gradients are for atoms at rest. Vzz is the tensor's principal value of largest size. A coupling is the size of eQVzz/h, for the isotope's tabulated quadrupole moment Q (Stone, IAEA, INDC(NDS)-0833, 2021).", "Spin–orbit coupling is left out, which can move the gradients at and beside In. In our tests it moved some heavy elements' by next to nothing, and Bi's in Bi₂Se₃ by over half."], "caution": "Some of these results are doubtful; see the notes after them.", "values": {"sites": {"Pd": {"Vzz_1e21_V_per_m2": null}, "In": {"Vzz_1e21_V_per_m2": 12.0, "asymmetry": 0.0, "Vzz_axis": "along c", "isotope": "115In", "quadrupole_coupling_size_MHz": 224, "highest_NQR_line_MHz": 37.3}, "O": {"Vzz_1e21_V_per_m2": -7.42, "asymmetry": 0.37, "isotope": "17O", "quadrupole_coupling_size_MHz": 4.59, "highest_NQR_line_MHz": 1.34}}}, "structure": {"origin_choice": 2, "cell": {"a": 5.64, "c": 9.983}, "sites": [["Pd", "8c", 0, 0, 0], ["In", "4b", 0, 0.25, 0.625], ["O", "16f", 0.1692, 0.0653, 0.827]], "relaxed_in": "r²SCAN", "starting_structure": "a calculated one, made by putting other elements into a structure from the Materials Project or the Crystallography Open Database and relaxing it with the learned potential PET-OMat"}, "ground_state": {"method": "r²SCAN", "program": "dft", "energy_above_hull_meV_per_atom": 32, "magnetic_order": "none"}, "notes_on_the_results": {"notes": ["In 10²¹ V/m², Vzz comes out as +6.85 (asymmetry 0.56) at Pd. That isn't given as a value, since it's what is left of large parts that cancel, on which our codes have disagreed.", "By Löwdin's projections, In's p orbital along the axis of Vzz holds 0.38 electrons, and the two across it 0.41 each on average. These counts move charge from anions to cations, so they compare only between sites with like neighbours, and to about 0.03 electron. In our tests an imbalance of under 0.2 electron followed the gradient poorly.", "At O, a coarser mesh of k-points may change the gradient by up to a quarter, or by 0.04 × 10²¹ V/m² where it is small."]}, "run_times": {"this_property": ["r²SCAN single point with electric field gradients, 2 runs (14 atoms): 8 s (600 k-points) and 14 s (1,152 k-points) on 16 vCPUs (AMD EPYC).", "r²SCAN single point (14 atoms, 600 k-points): 14 s on 16 vCPUs (AMD EPYC).", "Together these used 9.6 vCPU-minutes."]}}